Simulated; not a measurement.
{"material": "amorphous Al₂Hf₂O₇ on InAs", "family": "amorphous insulators on silicon, germanium and other cubic channels", "design": {"channel": "InAs", "host": "Al", "guest": "Hf", "share": 0.5, "nitrogen": 0}, "what": "one periodic stack of amorphous Al₂Hf₂O₇ and InAs(001), with two interfaces", "formula": "Al30Hf30In48As40O117", "method": "A stack is periodic, with two abrupt interfaces on InAs(001), and has no native oxide, interlayer, hydrogen or fixed charge. Both of the channel's faces end in In. The insulator has just enough extra anions to take the electrons of the faces' cut bonds. The insulator was melted and quenched between the faces by the learned potential PET-MAD, with every mass set to 25 u, under restraints that keep the channel whole, its back bonds free of anions, the anions apart and the film unpolarised. Then r²SCAN relaxed it for up to about eight steps at one k-point, with the channel's inner planes held, and lined up the two sides by the potentials at their atoms. The insulator's edges are medians over 6 cells of the glass alone, which PET-MAD quenched and r²SCAN relaxed. They are from PBE0 with 1/ε∞ of exact exchange, in one snapshot of PET-MAD's zero-point and 300 K vibrations. The channel's edges are HSE06's at r²SCAN's lattice, with the valence edge raised as spin–orbit coupling raises r²SCAN's. The code is our DFT code, but for the channel's lattice and spin–orbit shift and the glass's ε∞, which are VASP's.", "check_against_measurements": {"summary": "This method failed its check, against internal photoemission from one group on 12 channels and photoemission from seven groups on silicon. Between channels, a change in the insulator's conduction edge over the channel's valence edge was 0.68 eV off (root mean square), where 0.5 was allowed and predicting no change gives 0.70. A change of insulator was 0.69 eV off for electrons, against 0.64, and 0.87 for holes, against 0.92. Without silica, both were about twice as far off as predicting no change. Against internal photoemission, the conduction edges of insulators other than silica lay 0.5 eV too low on silicon, on average, and 0.5 eV too high on germanium. Barriers for holes were 0.7 eV too high on average, and Al₂O₃'s and HfO₂'s on silicon 0.9 to 2.3 eV too high. Nine of the alloy channels weren't compared, SiGe among them. The channel's gap, which the barrier for electrons subtracts, is unchecked, as are the density, the permittivity and the bonds.", "properties": {}}, "caveats": ["The potential feels no long-range field, and it sets where the ions near the interface end up, and so the interface's dipole. Melting eight pairs again in r²SCAN moved their mean barriers by up to 0.7 eV, and the standard errors leave that out.", "A stack has a gap if r²SCAN gives it over 0.3 eV at its one k-point. The others are averaged in, and the mean is unsound if they are the majority.", "By our own rule, a cell is partly crystallised if its cations' strongest Bragg peak is over half a perfect crystal's. Glassy ones have 0.15 to 0.4 of it, and some lie between.", "The hybrid's gaps of these glasses can miss those of real films by about 2 eV either way. Silica's is 9.9 eV against a measured 8.9 (Afanas'ev and Stesmans, 2000)."], "against_photoemission": "This very pair wasn't compared. In the check's Al₂O₃ on InAs, the insulator's conduction edge over the channel's valence edge is 0.26 eV above one group's measured value, and the barrier for holes is 0.80 eV above what follows from that group's gap of the insulator. This design may miss by another amount.", "this_stack": {"electron_barrier_ev": 3.677, "hole_barrier_ev": 2.729, "r2scan_gap_at_one_k_point_ev": 0.988}, "mean_of_all_stacks": {"electron_barrier_ev": 3.629, "hole_barrier_ev": 2.777, "percent_with_a_gap": 100.0}, "partly_crystallised": false, "strongest_bragg_peak_of_the_cations": 0.122, "mean_atom_of_the_channel_faces": {"bonds_to_insulator_anions": 2.312, "bonds_to_insulator_cations": 0.312, "bonds_along_the_face": 0.0, "share_with_under_four_bonds": 0.062}, "largest_force_left_ev_angstrom": 0.685, "quench_ps": 13.8, "structure_from_learned_potential": {"lattice_angstrom": [[12.219, 0.0, 0.0], [0.0, 12.219, 0.0], [0.0, 0.0, 32.027]], "sites_fractional": [["In", 0.035, 0.9885, 0.4886], ["In", 0.2418, 0.2213, 0.4704], ["In", 0.0523, 0.526, 0.4985], ["In", 0.2502, 0.7514, 0.4651], ["In", 0.5351, 0.0398, 0.4867], ["In", 0.7457, 0.2335, 0.4698], ["In", 0.5132, 0.504, 0.4592], ["In", 0.782, 0.7942, 0.4901], ["As", 0.1227, 0.3813, 0.4348], ["As", 0.3911, 0.1192, 0.4291], ["As", 0.122, 0.8811, 0.4246], ["As", 0.3815, 0.6326, 0.4219], ["As", 0.6424, 0.3717, 0.4194], ["As", 0.8958, 0.1171, 0.4337], ["As", 0.6348, 0.8875, 0.4352], ["As", 0.8883, 0.632, 0.4439], ["In", 0.9981, 0.2542, 0.3832], ["In", 0.2557, 0.0044, 0.3807], ["In", 0.9947, 0.7452, 0.3833], ["In", 0.246, 0.4958, 0.3812], ["In", 0.5021, 0.2511, 0.3796], ["In", 0.7583, 0.0055, 0.3834], ["In", 0.5157, 0.7678, 0.3809], ["In", 0.7673, 0.5149, 0.3832], ["As", 0.125, 0.125, 0.3338], ["As", 0.375, 0.375, 0.3338], ["As", 0.125, 0.625, 0.3338], ["As", 0.375, 0.875, 0.3338], ["As", 0.625, 0.125, 0.3338], ["As", 0.875, 0.375, 0.3338], ["As", 0.625, 0.625, 0.3338], ["As", 0.875, 0.875, 0.3338], ["In", 0.0, 0.0, 0.2861], ["In", 0.25, 0.25, 0.2861], ["In", 0.0, 0.5, 0.2861], ["In", 0.25, 0.75, 0.2861], ["In", 0.5, 0.0, 0.2861], ["In", 0.75, 0.25, 0.2861], ["In", 0.5, 0.5, 0.2861], ["In", 0.75, 0.75, 0.2861], ["As", 0.125, 0.375, 0.2384], ["As", 0.375, 0.125, 0.2384], ["As", 0.125, 0.875, 0.2384], ["As", 0.375, 0.625, 0.2384], ["As", 0.625, 0.375, 0.2384], ["As", 0.875, 0.125, 0.2384], ["As", 0.625, 0.875, 0.2384], ["As", 0.875, 0.625, 0.2384], ["In", 0.0, 0.25, 0.1908], ["In", 0.25, 0.0, 0.1908], ["In", 0.0, 0.75, 0.1908], ["In", 0.25, 0.5, 0.1908], ["In", 0.5, 0.25, 0.1908], ["In", 0.75, 0.0, 0.1908], ["In", 0.5, 0.75, 0.1908], ["In", 0.75, 0.5, 0.1908], ["As", 0.125, 0.125, 0.1431], ["As", 0.375, 0.375, 0.1431], ["As", 0.125, 0.625, 0.1431], ["As", 0.375, 0.875, 0.1431], ["As", 0.625, 0.125, 0.1431], ["As", 0.875, 0.375, 0.1431], ["As", 0.625, 0.625, 0.1431], ["As", 0.875, 0.875, 0.1431], ["In", 0.0066, 0.9963, 0.0953], ["In", 0.2458, 0.2563, 0.0946], ["In", 0.0008, 0.4989, 0.0958], ["In", 0.246, 0.7555, 0.0951], ["In", 0.4991, 0.0002, 0.0971], ["In", 0.7485, 0.2528, 0.0947], ["In", 0.5008, 0.4949, 0.0932], ["In", 0.7585, 0.7422, 0.0965], ["As", 0.1092, 0.3704, 0.0437], ["As", 0.3893, 0.1415, 0.0512], ["As", 0.1339, 0.8858, 0.0427], ["As", 0.3578, 0.618, 0.0476], ["As", 0.6383, 0.3844, 0.0425], ["As", 0.8692, 0.1117, 0.0497], ["As", 0.6194, 0.8591, 0.0547], ["As", 0.8929, 0.6343, 0.045], ["In", 0.9672, 0.2435, 0.9987], ["In", 0.2912, 0.0044, 0.0031], ["In", 0.994, 0.7757, 0.9924], ["In", 0.1934, 0.5381, 0.001], ["In", 0.5436, 0.2259, 0.9997], ["In", 0.7378, 0.9799, 0.0067], ["In", 0.4845, 0.7487, 0.0062], ["In", 0.7809, 0.5058, 0.9955], ["Al", 0.8549, 0.2477, 0.5622], ["O", 0.859, 0.3608, 0.9759], ["O", 0.7776, 0.1139, 0.5693], ["O", 0.2896, 0.6901, 0.802], ["Hf", 0.7634, 0.5511, 0.8906], ["Al", 0.5524, 0.3186, 0.7839], ["O", 0.743, 0.1124, 0.8655], ["Al", 0.709, 0.7602, 0.9348], ["Hf", 0.7973, 0.6344, 0.6878], ["O", 0.2419, 0.7259, 0.6822], ["O", 0.6142, 0.4767, 0.8956], ["O", 0.6613, 0.9711, 0.7455], ["Hf", 0.659, 0.0812, 0.9186], ["O", 0.6147, 0.6292, 0.7126], ["Al", 0.8999, 0.5914, 0.8018], ["O", 0.9745, 0.9267, 0.7457], ["Al", 0.8551, 0.7329, 0.5916], ["O", 0.2884, 0.8417, 0.5195], ["O", 0.9368, 0.1893, 0.8508], ["Al", 0.9887, 0.4785, 0.7168], ["O", 0.2251, 0.2586, 0.9125], ["O", 0.4977, 0.1187, 0.6193], ["O", 0.8063, 0.3632, 0.7911], ["O", 0.9623, 0.0925, 0.6249], ["Hf", 0.5191, 0.6211, 0.9134], ["Al", 0.7726, 0.8946, 0.6381], ["O", 0.0888, 0.7481, 0.8853], ["Al", 0.5732, 0.0831, 0.7577], ["O", 0.4411, 0.642, 0.6414], ["O", 0.9827, 0.2217, 0.5397], ["O", 0.2243, 0.2446, 0.745], ["O", 0.1426, 0.5608, 0.6325], ["Al", 0.5433, 0.9273, 0.8413], ["O", 0.8187, 0.97, 0.6802], ["Hf", 0.0193, 0.5964, 0.8971], ["Hf", 0.5628, 0.8655, 0.5696], ["O", 0.1371, 0.1262, 0.6804], ["O", 0.1895, 0.315, 0.8362], ["Hf", 0.6172, 0.7984, 0.7488], ["Al", 0.1025, 0.2882, 0.5543], ["Hf", 0.5419, 0.3305, 0.8875], ["Hf", 0.5958, 0.3527, 0.5376], ["O", 0.0987, 0.8934, 0.6384], ["O", 0.129, 0.876, 0.8269], ["O", 0.2704, 0.0264, 0.5864], ["O", 0.4966, 0.8275, 0.7091], ["Hf", 0.138, 0.7082, 0.8231], ["O", 0.2025, 0.5935, 0.8799], ["O", 0.222, 0.7254, 0.5954], ["O", 0.8624, 0.3522, 0.6043], ["O", 0.624, 0.2705, 0.5976], ["Hf", 0.3089, 0.0976, 0.7075], ["Hf", 0.7159, 0.3821, 0.6341], ["Hf", 0.2275, 0.4258, 0.8837], ["Al", 0.3945, 0.0132, 0.615], ["O", 0.5426, 0.9749, 0.895], ["O", 0.5995, 0.1923, 0.5031], ["Al", 0.8625, 0.0538, 0.8408], ["Al", 0.3456, 0.3951, 0.5369], ["Hf", 0.0657, 0.2101, 0.7287], ["Hf", 0.2478, 0.5878, 0.7441], ["O", 0.9674, 0.342, 0.7344], ["O", 0.903, 0.5734, 0.747], ["O", 0.2517, 0.4589, 0.949], ["Al", 0.8071, 0.9762, 0.5527], ["O", 0.7783, 0.7655, 0.733], ["O", 0.0563, 0.434, 0.5575], ["Al", 0.3883, 0.422, 0.9494], ["O", 0.1206, 0.6572, 0.9575], ["O", 0.3682, 0.7109, 0.9289], ["O", 0.5549, 0.4496, 0.7691], ["Hf", 0.8307, 0.0024, 0.7498], ["O", 0.2733, 0.466, 0.7833], ["O", 0.897, 0.1464, 0.7133], ["O", 0.9127, 0.5142, 0.6697], ["O", 0.9027, 0.5226, 0.9317], ["Al", 0.224, 0.71, 0.9179], ["O", 0.1079, 0.7043, 0.7621], ["Al", 0.9266, 0.3753, 0.9252], ["O", 0.5136, 0.6924, 0.7814], ["Al", 0.8674, 0.9242, 0.9271], ["O", 0.8247, 0.3804, 0.8835], ["Hf", 0.0079, 0.4716, 0.6189], ["Hf", 0.7818, 0.7828, 0.8429], ["O", 0.6042, 0.0756, 0.9806], ["O", 0.4686, 0.9758, 0.5405], ["O", 0.8553, 0.8812, 0.5915], ["O", 0.7834, 0.6777, 0.5483], ["O", 0.4311, 0.8386, 0.8521], ["O", 0.4381, 0.1885, 0.8788], ["O", 0.9342, 0.9717, 0.8791], ["Al", 0.6568, 0.5972, 0.5513], ["O", 0.2392, 0.8618, 0.9149], ["O", 0.697, 0.5497, 0.6494], ["O", 0.4205, 0.281, 0.957], ["O", 0.397, 0.5737, 0.7197], ["O", 0.2331, 0.9873, 0.7426], ["Al", 0.5155, 0.5716, 0.7503], ["O", 0.7733, 0.7483, 0.641], ["O", 0.6235, 0.5153, 0.5074], ["O", 0.0569, 0.1261, 0.7799], ["Al", 0.209, 0.3008, 0.6402], ["O", 0.0597, 0.42, 0.8974], ["O", 0.3385, 0.05, 0.9404], ["Hf", 0.4538, 0.2917, 0.6285], ["O", 0.3343, 0.9765, 0.665], ["O", 0.7369, 0.1705, 0.651], ["Hf", 0.3841, 0.8025, 0.6675], ["Al", 0.2407, 0.9755, 0.5364], ["Hf", 0.7899, 0.2688, 0.8395], ["O", 0.1861, 0.0759, 0.5015], ["O", 0.7638, 0.3163, 0.5267], ["O", 0.8177, 0.1364, 0.7881], ["Hf", 0.9638, 0.7702, 0.7442], ["O", 0.7505, 0.3682, 0.695], ["O", 0.6505, 0.4709, 0.5802], ["O", 0.157, 0.2202, 0.5985], ["O", 0.1249, 0.5131, 0.7191], ["O", 0.7996, 0.0405, 0.948], ["Hf", 0.0916, 0.9189, 0.8902], ["O", 0.2959, 0.0831, 0.8195], ["Hf", 0.7978, 0.2762, 0.7399], ["O", 0.3094, 0.4054, 0.6285], ["Al", 0.2737, 0.3245, 0.7882], ["Al", 0.176, 0.775, 0.5475], ["O", 0.5359, 0.4142, 0.6565], ["O", 0.4455, 0.3862, 0.4975], ["Hf", 0.4064, 0.8831, 0.922], ["O", 0.8789, 0.6896, 0.8889], ["O", 0.8272, 0.9357, 0.8103], ["Al", 0.422, 0.7096, 0.8246], ["O", 0.6596, 0.9618, 0.613], ["O", 0.6636, 0.6922, 0.8841], ["O", 0.0057, 0.8944, 0.9455], ["O", 0.3194, 0.5262, 0.5555], ["O", 0.9955, 0.2425, 0.9331], ["O", 0.7108, 0.6138, 0.9516], ["O", 0.1082, 0.9074, 0.5458], ["O", 0.4154, 0.2714, 0.7978], ["O", 0.4535, 0.1001, 0.7306], ["O", 0.1325, 0.0696, 0.8727], ["Al", 0.3456, 0.1851, 0.9219], ["O", 0.8098, 0.8294, 0.9705], ["O", 0.6168, 0.2971, 0.8347], ["Hf", 0.0995, 0.7329, 0.6445], ["O", 0.5259, 0.0516, 0.811], ["O", 0.3243, 0.22, 0.6601], ["O", 0.9148, 0.7393, 0.8044], ["O", 0.6316, 0.2187, 0.7557], ["O", 0.7765, 0.5926, 0.8287], ["O", 0.4407, 0.3246, 0.5691], ["O", 0.1386, 0.6737, 0.5097], ["O", 0.6366, 0.8397, 0.814], ["O", 0.5688, 0.7086, 0.5601], ["O", 0.2282, 0.3142, 0.5257], ["O", 0.689, 0.91, 0.5312], ["O", 0.3924, 0.4088, 0.8927], ["O", 0.4487, 0.6095, 0.8603], ["O", 0.8855, 0.9324, 0.5089], ["O", 0.5614, 0.7761, 0.9463], ["Al", 0.552, 0.5612, 0.6646], ["Al", 0.6531, 0.1211, 0.6096], ["Hf", 0.0851, 0.22, 0.8785], ["O", 0.0814, 0.3594, 0.6543], ["Hf", 0.1689, 0.0162, 0.7957], ["Hf", 0.2992, 0.5706, 0.6127], ["O", 0.6296, 0.2411, 0.9261], ["O", 0.4438, 0.8727, 0.6143], ["O", 0.9758, 0.6625, 0.6025], ["O", 0.9658, 0.7215, 0.6851], ["Al", 0.4183, 0.1446, 0.8267], ["O", 0.4789, 0.5224, 0.9623], ["Al", 0.8589, 0.1024, 0.6616], ["O", 0.7528, 0.8704, 0.8972], ["O", 0.0221, 0.5747, 0.8328], ["O", 0.3972, 0.8824, 0.9849], ["Hf", 0.1152, 0.0511, 0.6248]]}, "structure_after_r2scan": {"lattice_angstrom": [[12.219, 0.0, 0.0], [0.0, 12.219, 0.0], [0.0, 0.0, 32.027]], "sites_fractional": [["In", 0.0342, 0.9958, 0.5037], ["In", 0.2485, 0.2046, 0.4695], ["In", 0.0522, 0.5095, 0.5033], ["In", 0.2287, 0.742, 0.4725], ["In", 0.5423, 0.0261, 0.484], ["In", 0.7391, 0.2319, 0.4665], ["In", 0.4994, 0.4988, 0.4602], ["In", 0.7886, 0.7795, 0.4851], ["As", 0.1247, 0.3702, 0.4361], ["As", 0.3948, 0.1071, 0.4264], ["As", 0.1114, 0.885, 0.4315], ["As", 0.3685, 0.635, 0.4257], ["As", 0.6354, 0.3753, 0.419], ["As", 0.8919, 0.1115, 0.4347], ["As", 0.6384, 0.875, 0.4327], ["As", 0.8945, 0.6194, 0.4421], ["In", 0.9938, 0.2498, 0.3843], ["In", 0.2476, 0.9952, 0.3823], ["In", 0.9976, 0.7474, 0.3847], ["In", 0.2434, 0.4932, 0.3826], ["In", 0.4994, 0.2492, 0.3795], ["In", 0.7575, 0.0039, 0.3831], ["In", 0.5086, 0.7607, 0.3818], ["In", 0.7666, 0.5141, 0.3832], ["As", 0.125, 0.125, 0.3338], ["As", 0.375, 0.375, 0.3338], ["As", 0.125, 0.625, 0.3338], ["As", 0.375, 0.875, 0.3338], ["As", 0.625, 0.125, 0.3338], ["As", 0.875, 0.375, 0.3338], ["As", 0.625, 0.625, 0.3338], ["As", 0.875, 0.875, 0.3338], ["In", 0.0, 0.0, 0.2861], ["In", 0.25, 0.25, 0.2861], ["In", 0.0, 0.5, 0.2861], ["In", 0.25, 0.75, 0.2861], ["In", 0.5, 0.0, 0.2861], ["In", 0.75, 0.25, 0.2861], ["In", 0.5, 0.5, 0.2861], ["In", 0.75, 0.75, 0.2861], ["As", 0.125, 0.375, 0.2384], ["As", 0.375, 0.125, 0.2384], ["As", 0.125, 0.875, 0.2384], ["As", 0.375, 0.625, 0.2384], ["As", 0.625, 0.375, 0.2384], ["As", 0.875, 0.125, 0.2384], ["As", 0.625, 0.875, 0.2384], ["As", 0.875, 0.625, 0.2384], ["In", 0.0, 0.25, 0.1908], ["In", 0.25, 0.0, 0.1908], ["In", 0.0, 0.75, 0.1908], ["In", 0.25, 0.5, 0.1908], ["In", 0.5, 0.25, 0.1908], ["In", 0.75, 0.0, 0.1908], ["In", 0.5, 0.75, 0.1908], ["In", 0.75, 0.5, 0.1908], ["As", 0.125, 0.125, 0.1431], ["As", 0.375, 0.375, 0.1431], ["As", 0.125, 0.625, 0.1431], ["As", 0.375, 0.875, 0.1431], ["As", 0.625, 0.125, 0.1431], ["As", 0.875, 0.375, 0.1431], ["As", 0.625, 0.625, 0.1431], ["As", 0.875, 0.875, 0.1431], ["In", 0.0055, 0.9958, 0.0948], ["In", 0.2474, 0.2542, 0.0937], ["In", 0.0013, 0.497, 0.0947], ["In", 0.247, 0.7532, 0.0943], ["In", 0.4972, 0.0017, 0.0966], ["In", 0.7482, 0.2519, 0.0935], ["In", 0.5008, 0.4926, 0.0922], ["In", 0.7582, 0.7416, 0.096], ["As", 0.1064, 0.3634, 0.0426], ["As", 0.3885, 0.1391, 0.0488], ["As", 0.1302, 0.882, 0.042], ["As", 0.3534, 0.6112, 0.0464], ["As", 0.6333, 0.3771, 0.0403], ["As", 0.8634, 0.1045, 0.0484], ["As", 0.6139, 0.8553, 0.055], ["As", 0.8895, 0.6303, 0.0439], ["In", 0.9635, 0.2337, 0.9969], ["In", 0.2866, 0.9986, 0.0022], ["In", 0.9949, 0.7663, 0.9916], ["In", 0.1886, 0.5304, 0.9988], ["In", 0.5409, 0.2184, 0.994], ["In", 0.7309, 0.9711, 0.0049], ["In", 0.4803, 0.7447, 0.0064], ["In", 0.7779, 0.4987, 0.9945], ["Al", 0.8496, 0.2249, 0.5596], ["O", 0.8559, 0.3522, 0.9757], ["O", 0.7657, 0.1014, 0.5674], ["O", 0.277, 0.6758, 0.7984], ["Hf", 0.7483, 0.5368, 0.8902], ["Al", 0.5418, 0.3039, 0.7828], ["O", 0.7278, 0.0992, 0.8637], ["Al", 0.6948, 0.7484, 0.9339], ["Hf", 0.7831, 0.6163, 0.6853], ["O", 0.2358, 0.695, 0.6849], ["O", 0.5994, 0.4625, 0.8956], ["O", 0.6461, 0.9552, 0.7436], ["Hf", 0.6469, 0.064, 0.9165], ["O", 0.6037, 0.6088, 0.7114], ["Al", 0.88, 0.5749, 0.8002], ["O", 0.9569, 0.9093, 0.7441], ["Al", 0.8583, 0.7312, 0.5872], ["O", 0.2552, 0.8264, 0.5278], ["O", 0.9233, 0.1738, 0.8493], ["Al", 0.9754, 0.4666, 0.7164], ["O", 0.2115, 0.2454, 0.9098], ["O", 0.4957, 0.1007, 0.6151], ["O", 0.7969, 0.349, 0.7904], ["O", 0.9512, 0.0674, 0.624], ["Hf", 0.5026, 0.6089, 0.9116], ["Al", 0.7579, 0.8763, 0.6357], ["O", 0.0754, 0.7353, 0.8834], ["Al", 0.5607, 0.0686, 0.7567], ["O", 0.4268, 0.6151, 0.6386], ["O", 0.9787, 0.184, 0.5354], ["O", 0.2159, 0.2295, 0.7406], ["O", 0.1196, 0.5316, 0.6285], ["Al", 0.5273, 0.9129, 0.8395], ["O", 0.8023, 0.9522, 0.6783], ["Hf", 0.0047, 0.5851, 0.8941], ["Hf", 0.5454, 0.859, 0.5672], ["O", 0.1388, 0.1131, 0.6743], ["O", 0.1756, 0.3012, 0.8333], ["Hf", 0.6024, 0.7833, 0.7452], ["Al", 0.0966, 0.2607, 0.5511], ["Hf", 0.5276, 0.3168, 0.8861], ["Hf", 0.5928, 0.3419, 0.5367], ["O", 0.0977, 0.8699, 0.6461], ["O", 0.1132, 0.8624, 0.8252], ["O", 0.271, 0.0122, 0.589], ["O", 0.488, 0.8007, 0.7024], ["Hf", 0.1264, 0.6956, 0.8206], ["O", 0.1887, 0.5816, 0.8772], ["O", 0.2194, 0.7065, 0.6012], ["O", 0.8594, 0.3194, 0.6042], ["O", 0.6174, 0.2571, 0.5954], ["Hf", 0.2936, 0.0725, 0.7093], ["Hf", 0.7079, 0.3652, 0.6332], ["Hf", 0.2135, 0.4135, 0.8805], ["Al", 0.3839, 0.007, 0.623], ["O", 0.5277, 0.96, 0.8931], ["O", 0.5946, 0.1844, 0.5006], ["Al", 0.8472, 0.0402, 0.839], ["Al", 0.337, 0.3779, 0.5356], ["Hf", 0.0565, 0.1997, 0.7214], ["Hf", 0.2385, 0.5741, 0.741], ["O", 0.9552, 0.3292, 0.7326], ["O", 0.8847, 0.5567, 0.7449], ["O", 0.2355, 0.4454, 0.9465], ["Al", 0.7884, 0.9665, 0.5491], ["O", 0.7615, 0.7488, 0.7283], ["O", 0.0435, 0.4004, 0.5583], ["Al", 0.3722, 0.4085, 0.9466], ["O", 0.111, 0.6478, 0.9564], ["O", 0.353, 0.7001, 0.9256], ["O", 0.5495, 0.4353, 0.7693], ["Hf", 0.8158, 0.9878, 0.7481], ["O", 0.2578, 0.4499, 0.7804], ["O", 0.8868, 0.1314, 0.7107], ["O", 0.9063, 0.4894, 0.6655], ["O", 0.8905, 0.511, 0.9299], ["Al", 0.2091, 0.6995, 0.9156], ["O", 0.0897, 0.6907, 0.7608], ["Al", 0.9167, 0.364, 0.9236], ["O", 0.4983, 0.679, 0.7784], ["Al", 0.8533, 0.9098, 0.9256], ["O", 0.8112, 0.366, 0.8832], ["Hf", 0.0037, 0.4134, 0.6233], ["Hf", 0.7635, 0.7698, 0.8417], ["O", 0.5938, 0.0609, 0.9789], ["O", 0.4361, 0.9548, 0.5299], ["O", 0.8352, 0.8746, 0.5879], ["O", 0.7872, 0.6671, 0.5449], ["O", 0.4141, 0.8255, 0.8494], ["O", 0.4237, 0.1753, 0.8763], ["O", 0.9192, 0.9564, 0.8771], ["Al", 0.6593, 0.588, 0.5514], ["O", 0.2237, 0.8512, 0.9137], ["O", 0.6822, 0.5326, 0.6481], ["O", 0.408, 0.2687, 0.9539], ["O", 0.3899, 0.5472, 0.7176], ["O", 0.2148, 0.9637, 0.743], ["Al", 0.5055, 0.5543, 0.7496], ["O", 0.7746, 0.7295, 0.6367], ["O", 0.6067, 0.508, 0.5094], ["O", 0.0457, 0.1162, 0.774], ["Al", 0.2009, 0.2461, 0.6421], ["O", 0.0458, 0.4086, 0.8942], ["O", 0.326, 0.0385, 0.9386], ["Hf", 0.4454, 0.2724, 0.6262], ["O", 0.3281, 0.9481, 0.6692], ["O", 0.7267, 0.154, 0.6495], ["Hf", 0.3697, 0.7782, 0.6628], ["Al", 0.2862, 0.9666, 0.5369], ["Hf", 0.7775, 0.2562, 0.8387], ["O", 0.2031, 0.0572, 0.5044], ["O", 0.7632, 0.3027, 0.5252], ["O", 0.805, 0.1221, 0.786], ["Hf", 0.9452, 0.7532, 0.7424], ["O", 0.7412, 0.3531, 0.694], ["O", 0.6627, 0.4563, 0.5779], ["O", 0.14, 0.1952, 0.5962], ["O", 0.1104, 0.506, 0.7157], ["O", 0.7898, 0.0298, 0.9457], ["Hf", 0.077, 0.9061, 0.888], ["O", 0.2799, 0.077, 0.8144], ["Hf", 0.7905, 0.2616, 0.739], ["O", 0.294, 0.3685, 0.6294], ["Al", 0.2612, 0.3082, 0.7851], ["Al", 0.1408, 0.7673, 0.5586], ["O", 0.5284, 0.3932, 0.6543], ["O", 0.4321, 0.3736, 0.4947], ["Hf", 0.3911, 0.8709, 0.9205], ["O", 0.8642, 0.6783, 0.8868], ["O", 0.8108, 0.9223, 0.8088], ["Al", 0.4086, 0.6964, 0.822], ["O", 0.6453, 0.9445, 0.6109], ["O", 0.6487, 0.6788, 0.8835], ["O", 0.9919, 0.8806, 0.9438], ["O", 0.2978, 0.5037, 0.5558], ["O", 0.9856, 0.2313, 0.931], ["O", 0.7012, 0.603, 0.951], ["O", 0.0832, 0.9124, 0.5607], ["O", 0.4038, 0.2591, 0.7957], ["O", 0.44, 0.0822, 0.7304], ["O", 0.1183, 0.0558, 0.869], ["Al", 0.3322, 0.1728, 0.9195], ["O", 0.7935, 0.8195, 0.9687], ["O", 0.6047, 0.2826, 0.834], ["Hf", 0.0908, 0.7084, 0.648], ["O", 0.5114, 0.0374, 0.8098], ["O", 0.329, 0.1741, 0.6543], ["O", 0.8876, 0.7227, 0.8006], ["O", 0.6197, 0.2039, 0.7543], ["O", 0.7596, 0.5729, 0.8286], ["O", 0.438, 0.3177, 0.5674], ["O", 0.1159, 0.6666, 0.5154], ["O", 0.6201, 0.8245, 0.8122], ["O", 0.5765, 0.7056, 0.5613], ["O", 0.2226, 0.2931, 0.5248], ["O", 0.6621, 0.922, 0.5272], ["O", 0.378, 0.3963, 0.8899], ["O", 0.437, 0.5967, 0.8576], ["O", 0.8749, 0.9238, 0.5072], ["O", 0.5471, 0.7627, 0.9453], ["Al", 0.5361, 0.5398, 0.665], ["Al", 0.6458, 0.1068, 0.6078], ["Hf", 0.0728, 0.2075, 0.8754], ["O", 0.079, 0.3153, 0.662], ["Hf", 0.1499, 0.0059, 0.7945], ["Hf", 0.2807, 0.5394, 0.6137], ["O", 0.6143, 0.2254, 0.9251], ["O", 0.4308, 0.8642, 0.6116], ["O", 0.9959, 0.6996, 0.5935], ["O", 0.9515, 0.6955, 0.6839], ["Al", 0.4039, 0.1319, 0.8242], ["O", 0.4604, 0.51, 0.9602], ["Al", 0.8474, 0.0833, 0.6601], ["O", 0.736, 0.8601, 0.8957], ["O", 0.0049, 0.5646, 0.8303], ["O", 0.3854, 0.8709, 0.9835], ["Hf", 0.0993, 0.011, 0.6168]]}, "definitions": "The barrier for holes is the channel's valence edge less the insulator's, and that for electrons is the insulator's conduction edge less the channel's. By our own rule, the glass's valence edge passes over one filled level for every 20 anions, which in oxides usually puts it 0.2 to 0.7 eV under the highest, and with nitrogen can put it further. Its conduction edge passes over up to as many empty levels that are spread over fewer than ten atoms.", "run_times": ["r²SCAN and HSE06 on the channel's crystal in our DFT code (8 atoms): 52 s on 16 vCPUs (AMD EPYC).", "melt, quench and vibrations of the glass with PET-MAD, 6 runs (110 atoms): 1,183 to 3,055 s each on 4 vCPUs (AMD EPYC, Intel Xeon).", "r²SCAN relaxation of the glass in our DFT code, 6 runs (110 atoms): 103 to 421 s each on 16 vCPUs (AMD EPYC, Intel Xeon).", "levels of the glass in our DFT code, once with HSE06 and twice with dielectric-dependent PBE0, 6 runs (110 atoms): 289 to 497 s each on 16 vCPUs (AMD EPYC).", "melt and quench of the insulator on the channel with PET-MAD, 10 runs (265 atoms): 637 to 1,677 s each on 16 vCPUs (AMD EPYC, Intel Xeon).", "r²SCAN relaxation of the stack in our DFT code, 10 runs (265 atoms): 443 to 1,024 s each on 16 vCPUs (AMD EPYC, Intel Xeon)."]}